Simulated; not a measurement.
{"formula": "Ba7Ru4O15Br2", "space_group": "R-3m", "property": "magnetocrystalline anisotropy and orbital moments", "method": {"name": "r²SCAN with spin–orbit coupling, by second variation with a local stand-in for r²SCAN's exchange–correlation kernel in the spins' response", "program": "dft", "known_error": "On 20 ferromagnetic metals in our tests, given their measured structures and orders, it had the measured easy direction for 15 and the anisotropy constant within a factor of two for 10, but another order can reverse its sign."}, "notes": ["These values belong to the calculated collinear order, which may well not be the real one, and another order would have others.", "The finest k-mesh has 800 points, with 275 empty bands and a smearing of 0.1 eV.", "The remaining notes are on the crystal's structure and ground state.", "Without a U, r²SCAN can turn an insulating oxide or halide with moments into a metal.", "r²SCAN can give a metal moments that are too large, or that the real one lacks, and can choose the wrong order."], "caution": "The crystal's structure or ground state is in some doubt; see the notes after the results.", "structure": {"cell": {"a": 5.816, "c": 52.951}, "sites": [["Ba", "3a", 0, 0, 0], ["Ba", "6c", 0, 0, 0.0814], ["Ba", "6c", 0, 0, 0.2089], ["Ba", "6c", 0, 0, 0.2876], ["Ru", "6c", 0, 0, 0.3535], ["Ru", "6c", 0, 0, 0.4047], ["O", "9e", 0.5, 0, 0], ["O", "18h", 0.1513, 0.8487, 0.6221], ["O", "18h", 0.1604, 0.8396, 0.4226], ["Br", "6c", 0, 0, 0.1439]], "relaxed_in": "r²SCAN", "starting_structure": "a measured one from the Crystallography Open Database"}, "values": {"anisotropy_constant_MJ_per_m3": null}, "ground_state": {"method": "r²SCAN", "program": "dft", "energy_above_hull_meV_per_atom": 0, "magnetic_order": "ferrimagnetic", "kind_of_order_is_decided_in_this_method": false}, "notes_on_the_results": {"notes": ["None of the figures below is given as a value, since it is an oxide or a halide that comes out as a metal, which is often false and then spoils the anisotropy.", "Spin–orbit coupling is added to the collinear state by second variation. In r²SCAN the spin moments within atomic spheres are Ru1 −1.05, Ru2 1.40, O1 −0.25, O3 0.21 μB.", "The easy axis comes out as c. Spins at right angles to it, along a, cost 0.264 meV per magnetic atom more, so K = 0.327 MJ/m³, to within about 0.002 from the k-points and their smearing.", "Orbital moments within atomic spheres, in second variation, with the spins along c and then along a, and positive where parallel to the atom's spin: Ru1 0.026 and 0.015; Ru2 −0.020 and −0.018; O1 0.005 and 0.005; O3 0.006 and 0.004 μB.", "In the calculated order, spins are opposed in all of the Ru1–Ru2 pairs at 2.71 Å. An element's sites are numbered as they come in the structure. The real crystal's pattern can be another.", "The remaining notes are on the crystal's structure and ground state.", "The magnetic order is undecided, since the lowest states are too close to rank with confidence.", "The Ru ions lie on a symmetry axis and, by a rough count from the net moment, may have their d level partly filled, and no run started from a Jahn–Teller distortion that alternates from ion to ion. So r²SCAN could have missed a gap that needs such a distortion, or an order of the orbitals or charges.", "The ground state leaves out spin–orbit coupling, which is strong on Ru, and can change or remove the moments, and with them the order and any gap."]}, "run_times": {"this_property": ["r²SCAN single point with force-theorem magnetic anisotropy, 2 runs (28 atoms, 100 k-points, spin-polarised): 2.0 min and 6.2 min (800-point k-mesh for the non-self-consistent bands) on 16 vCPUs (AMD EPYC).", "pymatgen, Ewald sums of magnetic dipoles: 1 s on 4 vCPUs (AMD EPYC).", "Together these used 2.2 vCPU-hours."]}}